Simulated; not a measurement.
{"formula": "CsSnI3", "space_group": "P4/mbm", "property": "dielectric response", "method": {"name": "r²SCAN perturbation theory for the field, and r²SCAN+rVV10 finite displacements for the vibrations, at 0 K", "program": "dft", "known_error": "In our tests against measurements, in r²SCAN, electronic permittivities of main-group and closed-shell compounds were typically 4% too high (65 crystals)."}, "notes": ["In our tests on crystals that have gaps under 1.5 eV and no Pb or Bi, the electronic permittivity was up to 40% off.", "The indices and the reflectance, at normal incidence, hold well below the gap and above the vibrations, and the polarisability is by Clausius and Mossotti's relation. A single permittivity is a mean over directions, and the single index and the reflectance follow from the mean electronic permittivity. The principal indices are listed lowest first, and the birefringence is their spread.", "Tensors have x along a and y in the plane of a and b, and a Born tensor is that of the atom at its site's listed position, with a row for each direction of the field. An element's sites are numbered in the structure's order.", "The listed frequencies are harmonic, at Γ and transverse, with each degenerate set given once. Stability away from Γ wasn't calculated.", "The remaining notes are on the crystal's structure and ground state.", "A real form can lie above another if it is made at high pressure or temperature. DFT can also misrank two forms, as r²SCAN puts rutile above anatase, and hcp Co above bcc.", "The ground state's two gaps alone don't show whether spin–orbit coupling has inverted the bands.", "With spin–orbit coupling a gap in r²SCAN+rVV10 is usually too narrow, unless the bands are inverted, so it needn't be nearer the real one than the gap without."], "caution": "Some of these results are doubtful; see the notes after them.", "values": {"static_permittivity": null, "electronic_permittivity": 7.42, "ionic_permittivity": null, "refractive_index": 2.72, "principal_refractive_indices": [2.618, 2.618, 2.924], "birefringence": 0.306, "reflectance_below_the_gap": 0.214, "electronic_polarisability_Å3_per_formula_unit": 37.3, "static_permittivity_tensor": null, "electronic_permittivity_tensor": [[6.85, 0, 0], [0, 6.85, 0], [0, 0, 8.55]], "born_charges_e": [{"site": "Cs", "mean": 1.3, "tensor": [[1.27, 0.15, 0], [0.15, 1.27, 0], [0, 0, 1.37]]}, {"site": "Sn", "mean": 5.48, "tensor": [[5.38, -0.98, 0], [0.98, 5.38, 0], [0, 0, 5.68]]}, {"site": "I1", "mean": -2.43, "tensor": [[-0.73, 0.03, 0], [-0.03, -0.73, 0], [0, 0, -5.82]]}, {"site": "I2", "mean": -2.18, "tensor": [[-2.96, 2.27, 0], [2.27, -2.96, 0], [0, 0, -0.62]]}], "infrared_active_frequencies_cm-1": [8, 29, 31, 37, 39, 45, 50, 58, 62, 111], "permittivity_that_each_adds": null, "other_optical_frequencies_cm-1": [17, 36, 37, 45, 47, 59, 63, 106, 116], "highest_polar_longitudinal_frequency_cm-1": 134}, "structure": {"cell": {"a": 8.567, "c": 6.254}, "sites": [["Cs", "2c", 0, 0.5, 0.5], ["Sn", "2a", 0, 0, 0], ["I", "2b", 0, 0, 0.5], ["I", "4g", 0.1946, 0.6946, 0]], "relaxed_in": "r²SCAN+rVV10", "starting_structure": "a measured one from the Crystallography Open Database"}, "ground_state": {"method": "r²SCAN+rVV10", "program": "dft", "energy_above_hull_meV_per_atom": 20, "magnetic_order": "none"}, "notes_on_the_results": {"notes": ["The least direct gap is only 0.48 eV in r²SCAN+rVV10, whose gaps are usually too narrow, so the electronic permittivity and the figures that grow with it may be too large. In our tests r²SCAN's ε∞ was 7% above measurement in GaAs, but 29% in Cu₂O, whose band edge has d states.", "The static permittivity is too unsure to count as a result. A polar vibration, at 8 cm⁻¹, is too near zero to tell whether the crystal would distort, since for such a vibration a real frequency under 20 cm⁻¹ can't be told from an imaginary one. As calculated, the static permittivity would be 88.4 in the plane of a and b and 110 along c, with a mean of 95.5. The polar vibrations' mean frequency, weighted by what each adds and taken over inverse squares, is only roughly 15 cm⁻¹.", "The lowest optical vibration's kinetic energy is 80% Cs and 18% I, and the highest one's 100% I.", "Spin–orbit coupling may invert the bands, and these values, which leave it out, could then be far off.", "The structure's symmetry forbids piezoelectricity.", "The remaining notes are on the crystal's structure and ground state.", "The crystal lies 20 meV per atom above another structure of this formula, a measured one (COD 4117956) in space group Pnma.", "In r²SCAN+rVV10, a gap as narrow as this crystal's is often half the real one, or less."]}, "run_times": {"this_property": ["r²SCAN+rVV10 finite-difference Γ-point phonons with their ground state, 2 runs (10 atoms): 66 s (90 k-points) and 9.0 min (320 k-points) on 16 vCPUs (Intel Xeon).", "r²SCAN DFPT permittivity and Born charges with their ground state (10 atoms, 90 k-points, 250-point k-mesh for the density and further k-points of its own for the field's response): 7.5 min on 4 vCPUs (Intel Xeon 6975P-C).", "Together these used 3.2 vCPU-hours."]}}